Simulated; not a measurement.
{"formula": "Ba2La2CoTe2O12", "space_group": "R-3", "property": "lattice thermal conductivity", "of": {"temperature_K": 600}, "method": {"name": "the phonons' Boltzmann equation with three-phonon, four-phonon and isotope scattering but none by spins, and wave-like tunnelling between branches, on forces from r²SCAN+U", "program": "The DFT code, phono3py 4.13 and FourPhonon 1.3, with our own scripts for the force constants", "known_error": "In our test of r²SCAN near 300 K on 7 crystals with such strongly damped phonons, it was typically a factor of 1.4 from the measured value, and mostly too low. None of those was a metal or a magnet, or held hydrogen."}, "notes": ["The crystal is taken as perfectly ordered, and any mixing of its elements on one kind of site, as in a solid solution, would usually lower the conductivity, and greatly if their masses differ widely.", "The conductivity is a mean over directions, for the perfect lattice as it is at 0 K, whether or not that survives to this temperature.", "The force constants were fitted to the forces in 38 randomly displaced supercells, with Born charges found by perturbation theory with PBEsol+U, on the crystal as relaxed in that, with a U of 3.32 eV on Co.", "The strongest bonds set the cubic forces' share, which says little of a loosely held atom.", "The carriers' medians are weighted by the heat that each mode carries, and that of the free path needn't be the product of the other two. These medians follow whichever modes still carry the heat, so more scattering can raise them.", "Branches are counted from the lowest at each wavevector.", "The phonons' mesh has 441 wavevectors, and a listed mode's share of the heat is that of all its equivalent wavevectors together. The modes nearest Γ also stand for the longer waves that the mesh misses, so their shares, and those of the lowest frequencies, depend on the mesh.", "Tunnelling between branches is in the conductivity, and is left out of the shares of the heat and of the medians.", "The grains' walls are taken to scatter every phonon. The values by axis within one grain have the bulk crystal's tunnelling.", "An element's sites are numbered in the order in which the structure lists them.", "The heat capacity and the diffusivity too are the vibrations' alone.", "Wavevectors q are in the reciprocal axes of the conventional cell.", "The values leave out spin–orbit coupling.", "The remaining notes are on the crystal's structure and ground state.", "In our tests on oxides, the gap in r²SCAN with a U missed measured ones by 0.5 eV on average, and was about as often too wide as too narrow.", "r²SCAN+U can choose the wrong magnetic order, or give one to a crystal that really has none."], "caution": "Some of these results are doubtful; see the notes after them.", "values": {"conductivity_W_per_m_K": 1.5, "conductivity_by_axis_W_per_m_K": {"a": 1.6, "b": 1.6, "c": 1.3}, "isotopically_pure_conductivity_W_per_m_K": 1.5, "conductivity_in_100_nm_grains_W_per_m_K": 1.3, "conductivity_by_axis_within_one_100_nm_grain_W_per_m_K": {"a": 1.4, "b": 1.4, "c": 1.1}, "frequency_below_which_heat_is_carried_in_100_nm_grains_cm-1": {"50%": 52, "90%": 204}, "percent_of_heat_by_the_lowest_three_branches_in_100_nm_grains": 70, "lattice_thermal_diffusivity_mm2_per_s": 0.52, "isochoric_heat_capacity_MJ_per_m3_K": 2.81, "heat_carriers": {"median_free_path_nm": 15, "median_speed_km_per_s": 2.6, "median_lifetime_ps": 5.1, "percent_of_heat_capacity_that_carries_half_the_heat": 0.42}, "frequency_below_which_heat_is_carried_cm-1": {"50%": 51, "90%": 168}, "percent_of_heat_by_frequency_cm-1": {"0 to 50": 40, "50 to 100": 46, "100 to 150": 3, "150 to 200": 3, "200 to 250": 2, "250 to 300": 1, "300 to 350": 0, "350 to 400": 1, "over 400": 5}, "percent_of_heat_by_branch": {"1": 21, "2": 27, "3": 27, "4": 5, "5": 3, "6": 2, "7 to 57": 15}, "modes_that_carry_the_most_heat": [{"branch": 3, "at": "q = (1/7, 0, 0)", "equivalent_wavevectors": 6, "frequency_cm-1": 51, "speed_km_per_s": 4.7, "lifetime_ps": 6.4, "percent_of_heat": 6.6}, {"branch": 2, "at": "q = (1/7, 0, 0)", "equivalent_wavevectors": 6, "frequency_cm-1": 27, "speed_km_per_s": 2.8, "lifetime_ps": 14, "percent_of_heat": 5.1}, {"branch": 3, "at": "q = (1/7, 0, 1/3)", "equivalent_wavevectors": 6, "frequency_cm-1": 56, "speed_km_per_s": 4.8, "lifetime_ps": 5.2, "percent_of_heat": 4.7}, {"branch": 3, "at": "q = (0, 0, 1/3)", "equivalent_wavevectors": 2, "frequency_cm-1": 19, "speed_km_per_s": 4.7, "lifetime_ps": 36, "percent_of_heat": 4.0}, {"branch": 3, "at": "q = (0, 1/7, 1/3)", "equivalent_wavevectors": 6, "frequency_cm-1": 51, "speed_km_per_s": 4.3, "lifetime_ps": 5.5, "percent_of_heat": 4.0}, {"branch": 2, "at": "q = (0, 1/7, 1/3)", "equivalent_wavevectors": 6, "frequency_cm-1": 31, "speed_km_per_s": 3.0, "lifetime_ps": 11, "percent_of_heat": 3.9}, {"branch": 1, "at": "q = (1/7, 0, 1/3)", "equivalent_wavevectors": 6, "frequency_cm-1": 27, "speed_km_per_s": 2.5, "lifetime_ps": 10, "percent_of_heat": 2.5}, {"branch": 1, "at": "q = (0, 1/7, 1/3)", "equivalent_wavevectors": 6, "frequency_cm-1": 31, "speed_km_per_s": 2.8, "lifetime_ps": 7.6, "percent_of_heat": 2.4}], "heat_capacity_weighted_anharmonic_linewidth_percent_of_frequency": 5.9, "cubic_forces_at_classical_thermal_displacements_percent_of_harmonic": 21, "four_phonon_percent_of_heat_carrying_phonons_scattering": 15, "tunnelling_percent_of_conductivity": 30}, "structure": {"cell": {"a": 5.721, "c": 27.725}, "sites": [["Ba", "6c", 0, 0, 0.1367], ["La", "6c", 0, 0, 0.2894], ["Co", "3a", 0, 0, 0], ["Te", "6c", 0, 0, 0.4147], ["O", "18f", -0.0042, 0.4576, 0.8846], ["O", "18f", 0.0289, 0.5768, 0.2958]], "relaxed_in": "r²SCAN+U (U = 2.3 eV on Co)", "starting_structure": "a calculated one from the Open Quantum Materials Database"}, "ground_state": {"method": "r²SCAN+U", "program": "dft", "energy_above_hull_meV_per_atom": 0, "magnetic_order": "antiferromagnetic"}, "notes_on_the_results": {"notes": ["The forces are those of the antiferromagnetic state that was calculated, at 0 K. Its spins or orbitals then have less symmetry than the crystal, so the fit averages the force constants over their domains, and misses the harmonic forces by 0.6%. Heat that the spins carry is left out, and so is their scattering of phonons. That scattering would lower the lattice's part, above all where the spins are disordered. In our test at 300 K, MnF₂, MnO and MnTe, and NiO and Fe₂O₃ with a U, came out at 0.7 to 1.4 times their measured conductivities, but Cr₂O₃ at 3.4 times.", "The conductivity would be 13% higher without four-phonon scattering, and unchanged in the relaxation-time approximation.", "Our own correction for the longest sound waves, which phono3py's mesh samples poorly, gives 10% of the conductivity.", "Tunnelling isn't calculated again for the mean values without four-phonon scattering, with one isotope of each element and in grains, but is held at 0.45 W/(m K).", "By the fitted force constants, the lowest optical mode at Γ is 87 cm⁻¹, moving the atoms mostly perpendicular to c, with 39% of its kinetic energy on La, 25% on Te, 19% on Ba and 17% on O (11% on O2); and the lowest mode of the waves that double the cell, at q = (0, 0, 3/2), is 43 cm⁻¹, moving the atoms mostly perpendicular to c, with 40% of its kinetic energy on La, 25% on Te and 21% on O (14% on O2).", "At 600 K its phonons are strongly damped. Heat then also shifts their frequencies, which is left out, and can change the value by a third or more.", "A separate calculation of its harmonic spectrum, by frozen waves, found no imaginary mode at its own wavevectors."]}, "run_times": {"this_property": ["Drawing of randomly displaced supercells: 5 s on 4 vCPUs (AMD EPYC).", "r²SCAN+U single point, 42 runs (spin-polarised): from 55 s (114 atoms, 2 k-points) to 5.2 min (190 atoms, 4 k-points) on 16 vCPUs, summing to 1.9 h.", "PBEsol+U single point, 3 runs (38 atoms, spin-polarised): from 13 s (16 k-points) to 41 s (84 k-points) on 16 vCPUs (AMD EPYC), summing to 69 s.", "PBEsol+U search for the lowest filling of the orbitals (38 atoms, 6 k-points, spin-polarised, light settings): 2.6 min on 4 vCPUs (Intel Xeon).", "PBEsol+U relaxation (38 atoms, 16 k-points, spin-polarised, 7 steps): 33 s on 16 vCPUs (AMD EPYC).", "PBEsol+U single point with band energies, 2 runs (38 atoms, 84 k-points, spin-polarised): 59 s (bands at 36 k-points) and 84 s (bands at 107 k-points) on 16 vCPUs (AMD EPYC).", "PBEsol+U DFPT permittivity and Born charges with their ground state (38 atoms, 36 k-points, 96-point k-mesh for the field's response in a reduced basis, spin-polarised): 12 min on 32 vCPUs (AMD EPYC).", "phono3py and FourPhonon, phonon Boltzmann transport with three-phonon scattering and randomly sampled four-phonon processes, after a fit of force constants to given forces (19 atoms, 441 three-phonon q-points): 6.5 min on 16 vCPUs (AMD EPYC).", "Together these used 40 vCPU-hours."]}}